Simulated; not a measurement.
{"step": "Si(CH3)3(OCH(CH2N(CH3)2)(CH3))* → Si(CH3)2(OCH(CH2N(CH3)2)(CH3))* + CH3*", "face": "Ni(111)", "about": "Part of a network of reactions for the thermal atomic layer deposition of Ni on itself. The slab was cut from the crystal at rev-vdW-DF2's lattice (a = 3.497 Å), and is 6.1 Å thick, with its lowest 50% of atoms held. It's a magnet in rev-vdW-DF2, with up to 0.7 μB on an atom, and the learned potentials that proposed its structures take no spin. In rev-vdW-DF2's tests of this slab with Cl, CO and an adatom, a finer k-mesh than the energies' moved an energy of adsorption by up to 0.01 eV (0.8%), a wider cell (where the site was the same) by 0.007 eV (0.4%), and more held layers by 0.01 eV (0.6%), where the percentages are of those energies' mean size. r²SCAN+rVV10 makes the clean slab a stronger magnet than rev-vdW-DF2 does (0.81 μB an atom against 0.65), and can stand apart on it: counted from CH₄ and H₂, it puts a C atom 0.48 eV higher, against at most 0.13 on the pure metals without spin.", "method": "Plane-wave PAW DFT in our DFT code. rev-vdW-DF2 made the structures and vibrations, from starts that learned potentials proposed, and r²SCAN+rVV10, optB88-vdW and RPBE are single points on those structures. optB88-vdW is close kin to rev-vdW-DF2, so their agreement shows little, and RPBE has no dispersion, so it binds large fragments too weakly. A star marks what is adsorbed. Each fragment is alone in its cell on a clean face, where a film that grows is crowded and rough. Energies are electronic, with no zero-point energy unless they say so. The slab is Ni100, with its lowest 50 atoms held, in a cell of 1.32 nm² by 25 Å, with a dipole correction. Its k-mesh is 2×2 shifted for structures and 2×2 shifted for energies, which are extrapolated from a Gaussian smearing of 0.2 eV. Each energy had a search for lower electronic states. rev-vdW-DF2's also tested for a magnet, and the other methods have spin only where it found one. Wavenumbers are with the slab held still, so by the reduced mass the stretch of a bond to one of its atoms is too low, by up to about half where that atom is much the lighter. Reactants and products are each at their lowest found, and apart, from runs that aren't among those timed here. For a metal complex that any cycle doses, a whole silane, H2, O2, O3 and N2O, that is only among the forms in which it lands from the gas. Free molecules and solids were relaxed in rev-vdW-DF2 too, in cells and meshes of their own, and each method has one cutoff for them and the slab. Atoms count as bonded within 1.22 times the sum of their covalent radii plus 0.1 Å, and hollows of different stacking aren't told apart.", "search": "The learned potential PET-MAD began 18 scans and 40 guesses with the bonds half made, and refined the lowest, which it also tried at 24 other places. Another learned potential climbed from 32 copies of the lowest tops. DFT tried 3 of the lowest paths, and a lower one may exist. Moves between sites and conformers are taken to be faster than the step. One calculator jumped between all these structures, which is the likely cause of any warning on its trajectory's energy.", "known_errors": ["Against 15 barriers of small molecules on Ru, Rh, Ir and NiAl, derived from measurements (three are those of functionals that match molecular beams, one of them RPBE), the mean absolute error was 0.41 eV (46% of the mean size) in rev-vdW-DF2, 0.50 (55%) in r²SCAN+rVV10, 0.35 (39%) in optB88-vdW and 0.16 (18%) in RPBE. On average rev-vdW-DF2 put the 7 from the gas 0.56 eV (77%) too low, the 5 splittings on the surface 0.29 eV (31%) too low and the 3 recombinations 0.28 eV (22%) too high. In rev-vdW-DF2, 29 differences between them of over 0.2 eV (0.87 on average) were 58% off, and 86% had the right sign. So rev-vdW-DF2 missed our pass mark (0.2 eV and 25%, with differences under 50% off and 85% right in sign). RPBE met it. Trends between faces are barely tested. No measured case had a halogen, a precursor or a large ligand, or was on Mo or a silicide.", "A random 162 steps were searched again on PET-MAD alone, about three times as hard and from another seed. In rev-vdW-DF2 its top was over 0.1 eV lower (about 14% of a typical barrier) in 24, and that much higher in 11. Only 10 of the lower ones were converged saddles that lead to the products, and those were at most 0.5 eV lower.", "As a test of the program alone, VASP made r²SCAN+rVV10 single points on the same structures for 1099 steps of smaller fragments without spin. Its barriers differed from our DFT code's by a mean 0.004 eV (0.6% of their mean size), and by at most 0.03."], "outcome": "The top is a saddle that was converged on DFT's forces, with a negative curvature along its mode. DFT relaxations from its two sides gave the structures before and after it. Those could stop at 0.05 eV/Å, so either may be a shelf and no true minimum.", "top_above_the_reactants_eV": {"rev-vdW-DF2": 1.77, "r²SCAN+rVV10": 1.82, "optB88-vdW": 1.87, "RPBE": 2.24, "range": "0.47 eV, 24% of their mean size (0.10 eV without RPBE)"}, "top_above_the_free_molecule_eV": {"rev-vdW-DF2": 0.32, "r²SCAN+rVV10": 0.06, "optB88-vdW": 0.22, "RPBE": 2.7, "range": "2.64 eV, 320% of their mean size (0.26 eV without RPBE)", "signs": "agree"}, "reaction_energy_eV": {"rev-vdW-DF2": -0.49, "r²SCAN+rVV10": -0.67, "optB88-vdW": -0.32, "RPBE": 0.31, "range": "0.98 eV, 219% of their mean size (0.35 eV without RPBE)", "signs": "differ, but only by RPBE's"}, "rates": {"about": "By transition-state theory, at kT/h over the highest in free energy of the top and the two sides, with no tunnelling, diffusion or count of equivalent paths. Where two fragments meet, a constant is per site, and is to be multiplied by both coverages. The adsorbate's atoms vibrate harmonically on a rigid slab, with imaginary modes and those under 50 cm⁻¹ raised to that, which understates the entropy of what is loosely bound.", "°C": [200, 300, 400], "forward": {"rev-vdW-DF2_zero_point_change_to_the_top_eV": -0.05, "rev-vdW-DF2_prefactor_over_the_top_at_300_°C_per_s": "4.0e+11", "log10_rate_constant_per_s": {"rev-vdW-DF2": [-6.7, -3.5, -1.2], "r²SCAN+rVV10": [-7.2, -3.9, -1.6], "optB88-vdW": [-7.8, -4.4, -2.0], "RPBE": [-11.7, -7.6, -4.8], "range": [5.0, 4.1, 3.6], "range_without_RPBE": [1.1, 0.9, 0.8]}}, "backward": {"rev-vdW-DF2_zero_point_change_to_the_top_eV": 0.01, "rev-vdW-DF2_prefactor_over_the_top_at_300_°C_per_s": "6.8e+12", "log10_rate_constant_per_s": {"rev-vdW-DF2": [-11.3, -7.1, -4.1], "r²SCAN+rVV10": [-13.7, -9.1, -5.8], "optB88-vdW": [-10.6, -6.5, -3.6], "RPBE": [-7.8, -4.2, -1.6], "range": [5.9, 4.9, 4.2], "range_without_RPBE": [3.1, 2.6, 2.2]}}, "from_the_gas": {"about": "Of an ideal gas that is trapped at every collision, and then either leaves or takes this step, on 15 sites a nm².", "collisions_per_site_and_s_at_10_Pa": [6100.0, 5500.0, 5100.0], "log10_chance_per_collision": {"rev-vdW-DF2": [-11.0, -10.4, -9.9], "r²SCAN+rVV10": [-8.3, -8.1, -8.0], "optB88-vdW": [-9.9, -9.5, -9.1], "RPBE": [-36.4, -31.3, -27.7], "range": [28.1, 23.2, 19.7], "range_without_RPBE": [2.7, 2.3, 1.9]}}}, "in_rev-vdW-DF2": {"apart": {"Si(CH3)3(OCH(CH2N(CH3)2)(CH3))*": "N to 1 Ni", "CH3*": "C to 3 Ni", "Si(CH3)2(OCH(CH2N(CH3)2)(CH3))*": "N to 1 Ni; O to 1 Ni; Si to 1 Ni"}, "along_the_path": {"before": {"eV_against_the_top_on_the_structures_mesh": -1.5, "parting_Si20–C25_Å": 1.87, "bonded": "N to 1 Ni"}, "top": {"eV_against_the_top_on_the_structures_mesh": 0.0, "parting_Si20–C25_Å": 2.07, "bonded": "N to 1 Ni; Si to 1 Ni; C to 1 Ni; H to 1 Ni"}, "after": {"eV_against_the_top_on_the_structures_mesh": -1.89, "parting_Si20–C25_Å": 4.28, "bonded": "N to 1 Ni; Si to 2 Ni; C to 3 Ni"}}, "at_the_top": {"bonds_to_the_slab_Å": {"N10–Ni(s)": [2.17], "Si20–Ni(s)": [2.58], "C25–Ni(s)": [2.11], "H26–Ni(s)": [1.81]}, "own_bonds_Å": {"C1–C5": 1.52, "C5–C7": 1.54, "C7–N10": 1.49, "N10–C11": 1.48, "N10–C15": 1.48, "C5–O19": 1.43, "O19–Si20": 1.69, "Si20–C21": 1.9, "Si20–C25": 2.07, "C25–H26": 1.15, "Si20–C29": 1.89}, "bader_charge_e": 0.04, "bader_charges_e": {"C1": 0.03, "C5": 0.52, "C7": 0.27, "N10": -0.92, "C11": 0.29, "C15": 0.3, "O19": -1.35, "Si20": 2.63, "C21": -0.71, "C25": -0.65, "C29": -0.69}, "work_function_eV": {"clean": 5.34, "with_it": 4.03}, "d_band_centre_of_the_bonded_atoms_when_clean_eV": -1.46, "moment_of_the_cell_μB": {"clean": 64.57, "with_it": 63.6}, "largest_move_of_a_slab_atom_Å": 0.47, "wavenumbers_cm-1": "181i 53 55 64 92 109 125 137 144 154 163 174 201 222 237 240 254 269 278 285 298 310 344 353 364 406 413 438 440 527 609 643 654 677 708 730 745 755 791 827 852 871 949 970 994 1044 1066 1069 1129 1142 1146 1151 1202 1215 1237 1278 1307 1319 1333 1345 1362 1364 1376 1376 1385 1393 1405 1407 1412 1421 1427 1431 1439 1441 1455 2364 2714 2870 2881 2882 2906 2915 2931 2935 2956 2963 2975 2976 2979 2981 3000 3005 3018 3021 3028 3037", "structure_Å": "C1 0.00 0.00 5.36; H2 -0.52 0.55 6.15; H3 1.08 0.13 5.50; H4 -0.24 -1.06 5.48; C5 -0.42 0.54 4.00; H6 -0.19 1.63 3.99; C7 0.34 0.04 2.76; H8 -0.18 0.54 1.91; H9 1.36 0.45 2.76; N10 0.45 -1.41 2.40; C11 1.67 -2.00 3.01; H12 2.56 -1.44 2.67; H13 1.77 -3.04 2.66; H14 1.62 -1.98 4.11; C15 -0.71 -2.22 2.82; H16 -0.81 -2.25 3.92; H17 -1.63 -1.80 2.40; H18 -0.58 -3.24 2.45; O19 -1.83 0.36 3.83; Si20 -2.90 1.33 2.95; C21 -2.00 2.99 2.81; H22 -1.09 3.03 2.19; H23 -2.70 3.77 2.44; H24 -1.72 3.26 3.84; C25 -3.94 -0.29 2.17; H26 -3.66 -1.23 1.58; H27 -5.02 -0.13 2.21; H28 -3.65 -0.71 3.16; C29 -4.37 1.81 4.03; H30 -5.14 2.30 3.40; H31 -4.84 0.96 4.53; H32 -4.04 2.54 4.79; Ni(s) 0.55 -1.49 0.23; Ni(s) -3.18 0.69 0.46; Ni(s) -4.44 -1.49 -0.03"}}, "notes": ["Si(CH3)3(OCH(CH2N(CH3)2)(CH3))* is taken as it lands from the gas, with no full bond from its Si to the slab. A form with one may be much lower, and may be the one in which it lands on another face.", "Whatever has over nine atoms other than H is in a wider cell than the rest. Each energy is taken against its own cell's clean slab.", "In RPBE the reactant lies above the free molecule at this structure, so that method's rates here mean little."], "run_times": ["a search for a fragment's poses with the learned potential PET-MAD (132 atoms): 1,345 s on 16 vCPUs (AMD EPYC).", "a search for a step's saddles with the learned potential PET-MAD (132 atoms): 4,131 s on 16 vCPUs (Intel Xeon).", "rev-vdW-DF2 search for a saddle and its ends in our DFT code, with the learned potential PET-MAD choosing the steps, 2 runs (132 atoms): 3,441 to 4,583 s each on 16 vCPUs (AMD EPYC).", "rev-vdW-DF2 relaxation of a slab in our DFT code (100 atoms): 535 s on 16 vCPUs (Intel Xeon).", "rev-vdW-DF2 single point on a slab in our DFT code, with a search for lower electronic states, 3 runs (100 to 132 atoms): 279 to 577 s each on 16 vCPUs (AMD EPYC, Intel Xeon).", "r²SCAN+rVV10 single point on a slab in our DFT code, with a search for lower electronic states, 2 runs (100 to 132 atoms): 732 to 765 s each on 16 vCPUs (Intel Xeon).", "optB88-vdW single point on a slab in our DFT code, with a search for lower electronic states, 2 runs (100 to 132 atoms): 433 to 526 s each on 16 vCPUs (AMD EPYC, Intel Xeon).", "RPBE single point on a slab in our DFT code, with a search for lower electronic states, 2 runs (100 to 132 atoms): 336 to 389 s each on 16 vCPUs (AMD EPYC, Intel Xeon).", "searches for saddles and their ends with a learned potential, and not DFT (132 atoms): 24 s on one shared H100.", "rev-vdW-DF2 force constants of an adsorbate by finite differences in our DFT code, 6 runs (132 atoms): 1,643 to 4,664 s each on 16 vCPUs (AMD EPYC, Intel Xeon)."]}